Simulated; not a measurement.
{"formula": "ScAg5Zn6", "space_group": "Immm", "property": "electric field gradients and quadrupole couplings", "method": {"name": "r²SCAN", "program": "dft", "known_error": "In our tests on 74 crystals, 83 quadrupole couplings of various elements lay typically 10% from the measured ones, and within 25% four times in five, though small ones can be far off."}, "notes": ["The gradients are for atoms at rest. Vzz is the tensor's principal value of largest size. A coupling is the size of eQVzz/h, for the isotope's tabulated quadrupole moment Q (Stone, IAEA, INDC(NDS)-0833, 2021). A site's number counts its element's sites in the structure's order."], "caution": "Some of these results are doubtful; see the notes after them.", "structure": {"cell": {"a": 4.238, "b": 7.571, "c": 11.982}, "sites": [["Sc", "2a", 0, 0, 0], ["Ag", "2d", 0.5, 0, 0.5], ["Ag", "4i", 0, 0, 0.3224], ["Ag", "4j", 0.5, 0, 0.1606], ["Zn", "4h", 0, 0.2337, 0.5], ["Zn", "8l", 0, 0.2641, 0.1682]], "relaxed_in": "r²SCAN", "starting_structure": "a calculated one from the Alexandria database"}, "values": {"sites": {"Sc": {"Vzz_1e21_V_per_m2": -1.77, "asymmetry": 0.13, "Vzz_axis": "along a", "isotope": "45Sc", "quadrupole_coupling_size_MHz": 9.39, "highest_NQR_line_MHz": 2.01}, "Ag1": {"Vzz_1e21_V_per_m2": 2.11, "asymmetry": 0.54}, "Ag2": {"Vzz_1e21_V_per_m2": 5.55, "asymmetry": 0.03}, "Ag3": {"Vzz_1e21_V_per_m2": null}, "Zn1": {"Vzz_1e21_V_per_m2": 1.73, "asymmetry": 0.55, "isotope": "67Zn", "quadrupole_coupling_size_MHz": 5.09, "highest_NQR_line_MHz": 1.45}, "Zn2": {"Vzz_1e21_V_per_m2": -1.31, "asymmetry": 0.58, "isotope": "67Zn", "quadrupole_coupling_size_MHz": 3.86, "highest_NQR_line_MHz": 1.09}}}, "ground_state": {"method": "r²SCAN", "program": "dft", "energy_above_hull_meV_per_atom": 68, "magnetic_order": "none"}, "notes_on_the_results": {"notes": ["In 10²¹ V/m², Vzz comes out as −0.32 (asymmetry 0.25) at Ag3. That isn't given as a value, since it changes much with the k-points.", "At Ag1, Ag2, Zn1 and Zn2, a coarser mesh of k-points may change the gradient by up to a quarter, or by 0.04 × 10²¹ V/m² where it is small."]}, "run_times": {"this_property": ["r²SCAN single point with electric field gradients, 2 runs (12 atoms): 14 s (540 k-points) and 22 s (1,080 k-points) on 16 vCPUs (AMD EPYC)."]}}